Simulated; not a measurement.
{"formula": "Y2CoZn", "space_group": "Amm2", "property": "magnetic ground state among collinear orders", "method": {"name": "r²SCAN", "program": "dft", "known_error": "On metals of V to Ni other than oxides and halides in our tests, it told rightly whether a magnet has a net moment or is an antiferromagnet in 82 of 96, made strong magnets' net moments 14% too large on average, and gave moments to 13 of 22 that have no magnetic order. Its competing phases and elements may have used any of our builds. Put on one zero, their energies agreed within 0.13 meV per atom in nine of ten, but about one magnetic run in fifty ended in another state."}, "notes": ["The moments are spins alone, and a site's is that within a sphere whose radius is about 0.4 of its atom's shortest bond.", "A label such as Y1 counts that element's sites, in the structure's order.", "r²SCAN puts the magnetic metals Cr, Fe and Co too low in energy beside many of their compounds, so one that has been made can seem unstable, most of all where that element is among its competing phases.", "Plain r²SCAN's moments in the antiferromagnetic metals that we tested were about right where the measured ones are large, but 1 to 2 μB too high where those are about 2 μB or less. Plain r²SCAN also gives moments, small or large, to many metals that have no magnetic order."], "caution": "Some of these results are doubtful; see the notes after them.", "structure": {"cell": {"a": 4.389, "b": 3.812, "c": 10.504}, "sites": [["Y", "2a", 0, 0, 0], ["Y", "2b", 0.5, 0, 0.2846], ["Co", "2a", 0, 0, 0.7102], ["Zn", "2b", 0.5, 0, 0.576]], "relaxed_in": "r²SCAN", "starting_structure": "a calculated one from the Alexandria database"}, "values": {"magnetic_order": "antiferromagnetic", "kind_of_order_is_decided_in_this_method": false, "net_moment_μB_per_formula_unit": 0.0, "site_moments_μB": {"Y1": [0.11, -0.11], "Co": [1.48, -1.48]}, "list_of_orders": [{"order": "parallel spins", "energy_meV_per_magnetic_atom": 0}, {"order": "spins opposed in none of the Co–Co pairs at 3.75 Å, none at 4.34 Å, half at 5.72 Å and none at 5.74 Å", "energy_meV_per_magnetic_atom": 9.6}, {"order": "spins opposed in none of the Co–Co pairs at 3.75 Å, none at 4.34 Å, all at 5.72 Å and none at 5.74 Å", "energy_meV_per_magnetic_atom": 15.1}, {"order": "the ground state's order (spins opposed in none of the Co–Co pairs at 3.75 Å, all at 4.34 Å, none at 5.72 Å and all at 5.74 Å)", "energy_meV_per_magnetic_atom": 17.5}, {"order": "spins opposed in all of the Co–Co pairs at 3.75 Å, none at 4.34 Å, half at 5.72 Å and all at 5.74 Å", "energy_meV_per_magnetic_atom": 130}]}, "ground_state": {"method": "r²SCAN", "program": "dft", "energy_above_hull_meV_per_atom": 75}, "notes_on_the_results": {"notes": ["By their coarse meshes of k-points, the list's energies can be several meV off.", "Another structure of this formula, one built by analogy in space group Fm-3m, lies 51 meV per atom below the crystal.", "The magnetic order is undecided, since the lowest states are too close to rank with confidence. One of them has a net moment of 0.5 μB per formula unit, and the values are for another. Spins are parallel out to 3.81 Å, and opposed in all of the Co–Co pairs at 4.39 Å and in none at 5.59 Å. The spins form alternating (100) layers, 4.4 Å apart.", "This is the lowest state found from eight collinear starts. The list's distances and energies, per Co, are from rougher runs with fewer k-points, on the structure relaxed from parallel spins. With the two compared states relaxed and with the full k-points, this state lies 2.0 meV per Co below parallel spins. The list leaves out further states, from +41 up.", "This order ends lower than in the list, after a relaxation that strains the crystal by up to 2.8%."]}}